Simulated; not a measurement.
{"formula": "KNdW2O8", "space_group": "C2/m", "property": "electric field gradients and quadrupole couplings", "method": {"name": "r²SCAN", "program": "our DFT code", "known_error": "In our tests on 74 crystals, 83 quadrupole couplings of various elements lay typically 10% from the measured ones, and within 25% four times in five, though small ones can be far off."}, "notes": ["The gradients are for atoms at rest. Vzz is the tensor's principal value of largest size. A coupling is the size of eQVzz/h, for the isotope's tabulated quadrupole moment Q (Stone, IAEA, INDC(NDS)-0833, 2021). A site's number counts its element's sites in the structure's order.", "Spin–orbit coupling is left out, which can move the gradients at and beside W. In our tests it moved some heavy elements' by next to nothing, and Bi's in Bi₂Se₃ by over half.", "We haven't compared a gradient at W1 and W2 with measurement, so the known error doesn't cover it.", "Any hyperfine field from the 4f moments of Nd is left out.", "The remaining notes are on the crystal's structure and ground state.", "Nd is calculated as trivalent, with its 4f electrons held in the core, so their moment and levels are left out. Its PAW file is pslibrary's, regenerated with an added f projector that was set by agreement with VASP.", "The gap in r²SCAN is usually too narrow, but the 4f levels that are left out, above all Pr's and Tb's, can really lie inside a wide gap, and make the real one narrower still.", "The ground state's values with spin–orbit coupling are our DFT code's without it, plus the changes that VASP finds in r²SCAN, since our DFT code can't add it with our PAW files that hold 4f electrons in the core."], "caution": "Some of these results are doubtful; see the notes after them.", "values": {"sites": {"K": {"Vzz_1e21_V_per_m2": -1.93, "asymmetry": 0.58, "Vzz_axis": "towards a neighbouring O", "isotope": "39K", "quadrupole_coupling_size_MHz": 2.81, "highest_NQR_line_MHz": 1.48}, "Nd": {"Vzz_1e21_V_per_m2": null}, "W1": {"Vzz_1e21_V_per_m2": 21.2, "asymmetry": 0.85}, "W2": {"Vzz_1e21_V_per_m2": -13.5, "asymmetry": 0.89}, "O1": {"Vzz_1e21_V_per_m2": -2.65, "asymmetry": 0.6, "isotope": "17O", "quadrupole_coupling_size_MHz": 1.64, "highest_NQR_line_MHz": 0.464}, "O2": {"Vzz_1e21_V_per_m2": -3.52, "asymmetry": 0.13, "isotope": "17O", "quadrupole_coupling_size_MHz": 2.18, "highest_NQR_line_MHz": 0.652}, "O3": {"Vzz_1e21_V_per_m2": 0.48, "asymmetry": 0.82, "isotope": "17O", "quadrupole_coupling_size_MHz": 0.297, "highest_NQR_line_MHz": 0.081}, "O4": {"Vzz_1e21_V_per_m2": -1.2, "asymmetry": 0.92, "isotope": "17O", "quadrupole_coupling_size_MHz": 0.744, "highest_NQR_line_MHz": 0.199}, "O5": {"Vzz_1e21_V_per_m2": -3.37, "asymmetry": 0.72, "isotope": "17O", "quadrupole_coupling_size_MHz": 2.08, "highest_NQR_line_MHz": 0.578}}}, "structure": {"cell": {"a": 10.217, "b": 10.813, "c": 7.51, "beta": 126.16}, "sites": [["K", "4i", 0.1885, 0, 0.5253], ["Nd", "4g", 0, 0.1957, 0], ["W", "4h", 0, 0.3352, 0.5], ["W", "4i", 0.2996, 0, 0.0558], ["O", "4i", 0.0768, 0, 0.896], ["O", "4i", 0.4846, 0, 0.6584], ["O", "8j", 0.0453, 0.2359, 0.3553], ["O", "8j", 0.1695, 0.373, 0.0659], ["O", "8j", 0.2185, 0.3742, 0.736]], "relaxed_in": "r²SCAN", "starting_structure": "a measured one from the Crystallography Open Database"}, "ground_state": {"method": "r²SCAN", "program": "our DFT code", "energy_above_hull_meV_per_atom": 0, "magnetic_order_without_4f_moments": "none"}, "notes_on_the_results": {"notes": ["In 10²¹ V/m², Vzz comes out as +5.22 (asymmetry 0.08) at Nd. That isn't given as a value, since the 4f electrons are frozen as a round shell, which leaves out their own gradient.", "Where the asymmetry is near 1, Vzz's sign and axis say little."]}, "run_times": {"this_property": ["Our DFT code, r²SCAN single point with electric field gradients (24 atoms, 5×5×5 k-mesh): 15 s on 16 vCPUs (AMD EPYC)."]}}